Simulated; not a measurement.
{"formula": "Ba5Re3O15Cl", "space_group": "P6_3cm", "property": "relaxed structure and formation energy", "method": {"name": "r²SCAN", "program": "dft", "known_error": "On oxides and halides in our tests, it missed measured formation enthalpies by 0.07 eV per atom and volumes by 1% on average. Its competing phases and elements may have used any of our builds. Put on one zero, their energies agreed within 0.13 meV per atom in nine of ten, but about one magnetic run in fifty ended in another state."}, "notes": ["A learned potential took the relaxation's first steps, and DFT finished it. No distortion of lower symmetry was looked for, except any that an order of spins or orbitals brings, so the crystal may be unstable against one.", "The values with spin–orbit coupling rest on a further run, with no atom moved. All the others leave it out.", "The hull is built from a list of measured and predicted phases of these elements, in the same method. Most of those were relaxed by a learned potential and then loosely by DFT, which in a few left the potential's cell as it was.", "In our tests the cohesive energies of 22 transition metals missed by 0.4 eV per atom on average, and a compound carries its elements' errors in proportion.", "A label such as Ba1 counts that element's sites, in the structure's order.", "The formation energy is relative to bcc Ba, hcp Re, O₂ molecules and Cl₂ molecules.", "Our list of phases has no other structure of this formula, so none was compared.", "The gap in r²SCAN is typically 20 to 30% too narrow, by our tests."], "structure": {"cell": {"a": 10.963, "c": 7.811}, "sites": [["Ba", "4b", "1/3", "2/3", 0], ["Ba", "6c", 0.2632, 0, 0.2396], ["Re", "6c", 0.3916, 0, 0.7946], ["O", "6c", 0.2965, 0, 0.6165], ["O", "12d", 0.1304, 0.5527, 0.2551], ["O", "12d", 0.1316, 0.3897, 0.9353], ["Cl", "2a", 0, 0, 0.4565]], "relaxed_in": "r²SCAN", "before_relaxation": {"source": "a calculated one from the Materials Project", "space_group": "P6_3cm", "cell": {"a": 11.125, "c": 7.938}, "sites": [["Ba", "4b", "1/3", "2/3", 0], ["Ba", "6c", 0.2642, 0, 0.2407], ["Re", "6c", 0.3912, 0, 0.7951], ["O", "6c", 0.2962, 0, 0.6171], ["O", "12d", 0.1305, 0.5533, 0.2556], ["O", "12d", 0.1317, 0.3894, 0.9358], ["Cl", "2a", 0, 0, 0.4563]]}}, "values": {"formation_energy_eV_per_atom": -2.59, "energy_above_hull_meV_per_atom": 0, "cohesive_energy_eV_per_atom": 5.79, "band_gap_eV": 3.06, "gap_is_direct": true, "least_direct_gap_eV": 3.06, "density_g_per_cm3": 6.21, "volume_Å3_per_atom": 16.94, "magnetic_order": "none", "formation_energy_with_spin_orbit_eV_per_atom": -2.581, "band_gap_with_spin_orbit_eV": 3.03, "least_direct_gap_with_spin_orbit_eV": 3.04, "dimensions_of_bonding": 3, "is_polar": true, "nearest_neighbours_Å": {"Re–O": 1.74, "Ba–O": 2.72, "Ba–Cl": 3.35}, "neighbours": {"Ba1": "9 O (3 at 2.72, 3 at 2.77 and 3 at 2.78 Å)", "Ba2": "9 O at 2.76 to 3.23 Å and 2 Cl at 3.35 and 3.64 Å", "Re": "5 O (1 at 1.74, 2 at 1.82 and 2 at 1.84 Å) [ReO₅ square pyramid]", "O1": "1 Re at 1.74 Å and 3 Ba (1 at 2.97 and 2 at 3.23 Å)", "O2 and O3": "1 Re at 1.82 to 1.84 Å and 3 Ba at 2.72 to 2.89 Å", "Cl": "6 Ba (3 at 3.35 and 3 at 3.64 Å)"}, "shortest_distances_of_other_pairs_Å": {"Ba–Re": 3.74, "Ba–Ba": 3.91}, "lowest_mixture_of_other_formulas": [{"formula": "Ba16Re6O37", "space_group": "C2/m", "share_of_atoms": 0.567, "formation_energy_eV_per_atom": -2.635, "structure_is_from": "the Materials Project"}, {"formula": "BaReO4Cl", "space_group": "Pmn2_1", "share_of_atoms": 0.292, "formation_energy_eV_per_atom": -2.388, "structure_is_by_analogy": true}, {"formula": "BaRe2O8", "space_group": "P31m", "share_of_atoms": 0.141, "formation_energy_eV_per_atom": -2.205, "structure_is_by_analogy": true}], "energy_above_that_mixture_meV_per_atom": -87}, "notes_on_the_results": {"notes": ["Through its 9 O, Ba1 shares faces with 2 Ba, edges with 6 Ba and 3 Re, and corners with 3 Re. Through its 9 O and 2 Cl, Ba2 shares faces with 6 Ba, edges with 4 Ba and 4 Re, and corners with 2 Ba and 1 Re. Through its 5 O, Re shares edges with 6 Ba, and corners with 3 Ba.", "The relaxed crystal is itself among the listed phases, one from the Materials Project, and the Materials Project or the COD lists a sample in its space group.", "No moments survive from a start with parallel spins.", "The band gap is direct, at K. The conduction bands are as low at Γ, to within 0.01 eV."]}, "run_times": {"relaxation_and_ground_state": ["The learned potential PET-MAD, first guess at the structure, which DFT may not use (48 atoms): 12 s on 4 vCPUs (AMD EPYC).", "r²SCAN single point, 2 runs (48 atoms): 18 s (80 k-points) and 24 s (3×3×3 k-mesh, spin-polarised) on 16 vCPUs (AMD EPYC).", "r²SCAN single point (48 atoms, 12 k-points): 16 s on 4 vCPUs (AMD EPYC).", "r²SCAN relaxation (48 atoms, 3×3×3 k-mesh, 6 steps): 24 s on 16 vCPUs (AMD EPYC).", "r²SCAN single point with band energies, 3 runs (48 atoms, 3×3×3 k-mesh): from 31 s (bands at 14 k-points) to 87 s (bands at 15 k-points) on 16 vCPUs, summing to 2.5 min.", "r²SCAN+SOC single point with band energies (48 atoms, 12 k-points, bands at 10 k-points): 88 s on 16 vCPUs (AMD EPYC).", "Together these used 83 vCPU-minutes."]}}